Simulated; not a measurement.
{"film": "amorphous In–Ga–Zn oxide (In:Ga:Zn = 4:2:3)", "defect": "one added H", "method": "Plane-wave PAW DFT in VASP 6.6.1, with the potentials In_d, Ga_d_GW, Zn, O and H, at 450 eV, in a periodic amorphous cell of about 72 metal atoms, made self-consistent at the one k-point (¼, ¼, ¼). Each run begins with a rough one in PBEsol, which in a charged cell gives a BRMIX warning, as it starts from neutral atoms. Every run is a single point at a structure that r²SCAN relaxed in our DFT code, in a cell that a learned potential had quenched. A defect's structure is a minimum from a search about one site. It needn't be the lowest there, nor its charge the stable one. The cell has one defect for about 100 O, and a uniform background cancels any charge. Its O are matched to the perfect film's by the least movement, which also names any vacant site, and a distance from the defect is from the nearest of that site and its H. r²SCAN and LAK are meta-GGAs, and HSE06 is a screened hybrid. A quadrupole coupling, as NMR sees it, is C_Q = eQV_zz/h, where V_zz is the largest principal value in size of the electric field gradient at the nucleus, with the atoms at rest and no spin. η is that tensor's asymmetry, from 0 to 1, and near 1 the sign of C_Q means little. Q is 2.85783 for ²H, −25.58 for ¹⁷O, 772 for ¹¹⁵In, 107 for ⁷¹Ga and 122 for ⁶⁷Zn, in mb (Pyykkö, Mol. Phys. 116, 1328, 2018), the last good to 8%. The cores are frozen, so their polarisation is left out. The atoms described are any H, any hydroxyl's O, the nearest metal to any H on metal and, where electrons are trapped, the nearby metal or pair of metals whose spheres gain most s electrons in r²SCAN. Beside an H, those must also match the metals that hold the electrons in our DFT code. If that leaves no O or no metal, the most changed one is added, which is that within 4 Å whose 1s level the defect moves most, up or down. In, Ga and Zn count as bonded to O within 2.65, 2.35 and 2.5 Å, and to H within 2.45, 2.2 and 2.25, and H to O within 1.3.", "film's_making": "The film is modelled by 6 cubic, periodic and stoichiometric cells of 168 atoms, with no surface and no hydrogen of their own. A learned potential cooled each from a melt, at 10 K/ps from 1,900 to 700 K, at no pressure. 2 more of this film's cells were dropped for beginning to crystallise. r²SCAN relaxed the cells to zero pressure, though a cube keeps a shear stress of about 1 GPa, and aged them: it put a vacancy (neutral, and +2) or a proton at each O, or a hydride beside each metal atom, relaxed, undid that and relaxed again, and kept any form that was over 0.04 eV lower with no O–O or metal–metal bond. A wider search can still find lower ones. A sputtered or ALD film isn't made so, and its structure may differ.", "known_errors": "Against PySCF's r²SCAN with all electrons in 11 small molecules, the gradients at In, Ga and Zn were on average 10 to 12% too small with the usual potentials, and 2 to 4% with semicore ones, which free the next s and p shells. With either they were about 4% too small at O, and 3% too large at H. In four cells of amorphous InGaZnO₄, semicore potentials raised In's by 10%, Ga's by 9% and Zn's by 4%. No value here is corrected for that. In five defects' cells with the usual potentials, a cutoff of 600 eV or four k-points moved an element's in r²SCAN by under 1% on average. No larger cell was tried, and no second code has repeated a film.", "lab_check": "Against seven measured couplings of Zn, Ga and O in crystalline oxides and hydroxides, r²SCAN's median miss was 20%, which misses our bar of 15%, LAK's 20% and HSE06's 18%. r²SCAN's were 20 to 26% too small at three Ga, 43% at the one Zn, and up to 17% too large at three O. With semicore potentials, which we tried afterwards, its median miss was 18%. We found none at In or H, or in a film.", "series": "Quadrupole couplings: added H atoms in amorphous In–Ga–Zn oxide (In:Ga:Zn = 4:2:3)", "cell": {"name": "cell 4, site 166", "atoms_with_no_defect": "In32 Ga16 Zn24 O96", "side_Å": 12.96, "film's_density_g/cm³": 6.04}, "charge": "+1", "hydrogen_is": "a hydroxyl", "atoms_within_4_Å_of_the_defect_or_described_below,_by_their_numbers_in_this_cell,_xyz_in_Å": "H 168: 0.00 0.00 0.00; O 74: -0.68 0.29 0.63; O 99: 2.29 -0.26 -0.57; Zn 56: 1.99 1.52 0.22; Zn 62: -0.22 1.14 2.40; Zn 55: -1.78 -1.40 1.66; In 26: -2.44 1.54 0.17; O 87: 0.89 2.82 -0.59; O 123: -0.03 -1.85 2.57; O 154: -0.51 -0.73 -3.15; O 160: 1.44 2.07 2.22; O 166: -3.24 -0.55 0.69; Ga 36: 3.27 -1.35 0.55; O 90: -2.10 1.82 2.30; Zn 58: 2.67 -0.53 -2.46; O 126: -3.16 1.34 -1.87; O 120: 1.76 -2.76 -2.14; Ga 37: 0.15 -2.46 -3.10", "nuclei": [{"nucleus": "²H of atom 168", "is": "a hydroxyl's H", "neighbours_(and_how_many_O_each_metal_has)": "nearest O at 0.970 and 2.37 Å; its O has Zn at 2.02 Å (4 O), In at 2.21 Å (6 O), Zn at 2.26 Å (5 O)", "C_Q_MHz": {"r²SCAN": 0.288, "LAK": 0.288, "HSE06": 0.289}, "η": {"r²SCAN": 0.01, "LAK": 0.01, "HSE06": 0.01}}, {"nucleus": "¹⁷O of atom 74", "is": "a hydroxyl's O", "neighbours_(and_how_many_O_each_metal_has)": "Zn at 2.02 Å (4 O), In at 2.21 Å (6 O), Zn at 2.26 Å (5 O); H at 0.970 Å", "from_the_defect_Å": 0.97, "in_the_perfect_film": "Zn at 1.98 Å (4 O), Zn at 2.00 Å (4 O), In at 2.13 Å (6 O), Zn at 2.16 Å (5 O)", "moved_from_there_Å": 0.16, "in_the_perfect_film_in_r²SCAN": {"C_Q_MHz": 2.26, "η": 0.97}, "C_Q_MHz": {"r²SCAN": -6.54, "LAK": -6.68, "HSE06": -6.63}, "η": {"r²SCAN": 0.5, "LAK": 0.48, "HSE06": 0.51}}, {"nucleus": "⁶⁷Zn of atom 62", "is": "the most changed metal within 4 Å", "neighbours": "O at 1.91, 1.96, 1.99 and 2.02 Å; nearest metal Zn at 3.07 Å", "from_the_defect_Å": 2.67, "in_the_perfect_film": "O at 1.92, 1.96, 1.98 and 1.99 Å; nearest metal Zn at 2.81 Å", "moved_from_there_Å": 0.17, "in_the_perfect_film_in_r²SCAN": {"C_Q_MHz": 28.6, "η": 0.2}, "C_Q_MHz": {"r²SCAN": 27.3, "LAK": 27.8, "HSE06": 27.4}, "η": {"r²SCAN": 0.29, "LAK": 0.29, "HSE06": 0.31}}], "other_atoms_within_4_Å": {"columns": "the atom (and its neighbours), its distance from the defect in Å, C_Q in MHz in the perfect film in r²SCAN, the same here in r²SCAN, LAK and HSE06, and η here in r²SCAN", "rows": ["O 99 (GaZn2) 2.37 5.79 4.72 4.35 4.87 0.28", "Zn 56 (4 O) 2.51 30.5 25.7 26.1 25.9 0.50", "Zn 55 (5 O) 2.81 -24.1 -22.7 -23.1 -23.1 0.53", "In 26 (6 O) 2.89 -187 -162 -159 -172 0.19", "O 87 (In2Zn) 3.01 6.19 6.00 5.60 6.31 0.49", "O 123 (InGaZn) 3.17 4.44 4.30 3.98 4.51 0.51", "O 154 (InGa2) 3.27 5.26 -5.07 -4.75 5.27 0.98", "O 160 (In2Zn2) 3.36 4.52 3.83 3.57 4.03 0.49", "O 166 (In2GaZn) 3.36 1.94 1.47 1.37 1.58 0.84", "Ga 36 (4 O) 3.58 17.9 16.0 15.9 16.8 0.34", "O 90 (In2Zn2) 3.61 -2.88 -2.81 -2.70 -3.01 0.87", "Zn 58 (5 O, was 4 O) 3.67 -26.7 -25.1 -25.6 -26.1 0.82", "O 126 (In4) 3.91 1.48 1.53 1.47 1.56 0.77", "O 120 (InGa2Zn, was InGa2) 3.91 -4.65 -4.67 -4.44 -4.84 0.26", "Ga 37 (4 O) 3.96 -20.5 -19.6 -19.7 -20.4 0.17"]}, "run_times": ["r²SCAN ground state, with core levels and field gradients, in VASP, 2 runs (168 to 169 atoms): 431 to 582 s each on 16 vCPUs (AMD EPYC, Intel Xeon).", "LAK ground state, with core levels and field gradients, in VASP (169 atoms): 653 s on 16 vCPUs (AMD EPYC).", "HSE06 ground state, with core levels and field gradients, in VASP (169 atoms): 3,182 s on 16 vCPUs (Intel Xeon)."]}